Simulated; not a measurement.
{"formula": "YMg2Sn", "space_group": "P4/mmm", "property": "Bader charges", "method": {"name": "r²SCAN, with Bader's analysis of the density", "program": "our DFT code", "known_error": "In our tests on over 100 crystals, our DFT code's and VASP's mean charges of an element differed by 0.01 e in the median, and by about 0.3 e at most, in perchlorates, where our DFT code's match a calculation with all the electrons."}, "notes": ["A Bader charge is not an oxidation state: in a salt it's usually smaller, and in an alloy it also counts how the atoms share the space.", "Our own script averages the atoms' charges, and gives any maximum of the density on a bond between two like atoms of a non-metal or metalloid to those atoms.", "Electrons between the atoms, as in an electride, count as an atom's unless the density has a maximum there.", "The values leave out spin–orbit coupling."], "values": {"mean_charges_e": {"Y": 1.27, "Mg": 0.68, "Sn": -2.62}, "mean_basin_volumes_Å3": {"Y": 19.1, "Mg": 14.8, "Sn": 46.9}}, "structure": {"cell": {"a": 4.5, "c": 4.724}, "sites": [["Y", "1a", 0, 0, 0], ["Mg", "2e", 0, 0.5, 0.5], ["Sn", "1c", 0.5, 0.5, 0]], "relaxed_in": "r²SCAN", "starting_structure": "a calculated one from the Alexandria database"}, "ground_state": {"method": "r²SCAN", "program": "our DFT code", "energy_above_hull_meV_per_atom": 44, "magnetic_order": "none"}, "run_times": {"this_property": ["Our DFT code, r²SCAN single point with Bader charges (4 atoms, 2,178 k-points): 18 s on 4 vCPUs (AMD EPYC)."]}}